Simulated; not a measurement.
{"subject": "Diffusion of Al along the Σ9 (114)[1-10] symmetric tilt boundary of Rh (fcc)", "series": ["Solutes and the host's own atoms diffusing along the Σ9 (114)[1-10] symmetric tilt boundary of Rh (fcc), in which the moving element changes", "Diffusion of Al along grain boundaries of Rh (fcc), in which the boundary changes", "Diffusion of Al along the Σ9 (114)[1-10] symmetric tilt boundary of metals, in which the host changes"], "method": "Plane-wave PAW r²SCAN, at a cutoff of 450 eV, with no spin–orbit coupling, zero-point energy, tunnelling or entropy. The periodic cell has 216 sites and one defect, 10.7 Å from its images. Its size is fixed, as are the atoms at its second boundary, 12.3 Å away. The perfect crystal's cell has 108 sites, and meshes that are about as dense. A learned potential proposed the defect's forms and the hops between them, some of several atoms at once, within about 4.5 Å of the boundary. An optimiser of ours then relaxed on r²SCAN's forces the forms that might be lowest, and the forms and saddles of the lowest routes, aiming at 0.03 eV/Å, on 4 k-points and with a Gaussian smearing of 0.25 eV. Those runs had no spin. It passed by those of the host's hops that the potential, corrected by the case's DFT results, put about 0.3 eV or more under their route's top. For some lesser hop it found only a path that stays under the route's top, and no saddle. Hops in which atoms pass from site to site in a ring round the cell were left out. Each relaxed hop was traced from end to end, in steps that move no atom by more than about 1 Å, so a short one may have no points but its ends and its top. No frequencies were calculated. Each energy is a single point on 20 k-points, with a search for lower electronic states, extrapolated from a smearing of 0.15 eV. There the program solves a few k-points and interpolates to the rest, and the search's trials take a coarser mesh. The other methods are such single points on r²SCAN's deciding structures, on 20 k-points, scaled to their own volume of Rh: PBEsol (360 eV, lengths × 0.9943) and RPBE (360 eV, lengths × 1.0142). Lengths, charges and moments are r²SCAN's. A route is a chain of hops that carries Al on without end, at least partly along the named direction, and its migration barrier is its highest point over that defect's lowest form. A guest and its vacancy or extra atom travel together, within about half the cell's width, so routes on which they part are left out. Each activation energy counts from the lowest state in its own cell, so where the boundary binds the mover it can have a higher one than the crystal and still carry more. An activation energy adds the cost of forming that defect from the lowest state of Al in the same cell, with the host's atoms taken from or given to the perfect crystal.", "known_errors": "In random cases without a gap, a second search, twice as hard and on another potential, changed the easiest direction's value by 0.03 eV on average (2% of the mean value), and by over 0.1 eV in 4 of 32, and the other direction's by 0.02 eV on average (1% of the mean value), and by over 0.1 eV in 3 of 32. In tests, mostly of metals' grain boundaries, a new search in a cell of about twice the area changed the easiest direction's value by 0.15 eV on average (8% of the mean value), and by over 0.1 eV in 7 of 12, and the other direction's by 0.13 eV on average (6% of the mean value), and by over 0.1 eV in 3 of 11. One ordered boundary or interface at 0 K isn't a real one, which is more disordered and has many routes.", "lab_check": "This sort missed its lab check, of activation energies in metals. Differences between guests in one metal were off by 0.41 eV, or 148% of their measured size. Differences between metals' self-diffusion were off by 0.50 eV, or 54% of their measured size. Most guests' measurements are of the triple product, which includes segregation, and were compared with the route's top over the guest in the perfect crystal. The median of three of our higher-energy boundaries stood for a polycrystal. Each was taken in its easiest direction, though a real polycrystal needs the harder ones too.", "clean_boundary": {"method": "r²SCAN", "crystal": "fcc", "sigma": 9, "disorientation_deg": 38.94, "energy_J_m2": 1.258, "excess_volume_A": 0.16, "work_of_separation_J_m2": 4.35, "roomiest_hole_radius_A": 2.01, "roomiest_hole_radius_in_the_bulk_A": 1.9, "repeat_in_coincidence_cells": 1, "found_by": "A search of 1,774 trials on interatomic potentials, ranked by the learned PET-MAD, varied the grains' slide, the boundary's number of atoms and its repeat, at the crystal's composition. r²SCAN relaxed the lowest candidates, and this is the lowest of those that ended soundly, or the simplest that ties with it. Another form lies within 3% of its energy."}, "in_the_perfect_crystal": [{"defect": "Al on a site", "searched": {"PET-MAD": {"starts": 5, "forms": 1}, "r²SCAN": {"forms": 1}}, "forms": [{"form": "A", "Al": {"neighbours_A": {"Rh": [2.68, 2.68, 2.68, 2.68, 2.68, 2.68, 2.68, 2.68, 2.68, 2.68, 2.68, 2.68]}, "next_atom_beyond_those_A": 3.79, "Voronoi_volume_A3": 13.6, "from_the_nearest_Rh_site_A": 0.0, "Bader_charge_e": 2.12}, "over_the_lowest_form_eV": {"r²SCAN": 0.0}}], "lowest_form_over_the_lowest_state_of_Al_here_eV": {"r²SCAN": 0.0, "PBEsol": 0.0, "RPBE": 0.0}}, {"defect": "Al in place of Rh, with one Rh vacancy", "searched": {"PET-MAD": {"starts": 20, "forms": 4, "paths": 9}, "r²SCAN": {"forms": 3, "paths": 2}}, "forms": [{"form": "A", "Al": {"neighbours_A": {"Rh": [2.66, 2.66, 2.66, 2.66, 2.68, 2.68, 2.68, 2.69, 2.69, 2.7, 2.7, 2.74]}, "next_atom_beyond_those_A": 3.76, "Voronoi_volume_A3": 13.7, "from_the_nearest_Rh_site_A": 0.05, "Bader_charge_e": 2.12}, "emptiest_Rh_site_before_it_was_emptied": {"neighbours_A": {"Rh": [2.69, 2.69, 2.69, 2.69, 2.69, 2.69, 2.69, 2.69, 2.69, 2.69, 2.69, 2.69]}, "next_atom_beyond_those_A": 3.8, "Voronoi_volume_A3": 13.7}, "nearest_atom_to_that_site_now_A": 2.64, "Al_to_that_A": 5.33, "over_the_lowest_form_eV": {"r²SCAN": 0.0}}, {"form": "B", "Al": {"neighbours_A": {"Rh": [2.63, 2.63, 2.63, 2.64, 2.67, 2.67, 2.71, 2.71, 2.71, 2.71, 2.74]}, "next_atom_beyond_those_A": 3.72, "Voronoi_volume_A3": 14.6, "from_the_nearest_Rh_site_A": 0.06, "Bader_charge_e": 2.07}, "emptiest_Rh_site_before_it_was_emptied": {"neighbours_A": {"Rh": [2.69, 2.69, 2.69, 2.69, 2.69, 2.69, 2.69, 2.69, 2.69, 2.69, 2.69, 2.69]}, "next_atom_beyond_those_A": 3.8, "Voronoi_volume_A3": 13.7}, "nearest_atom_to_that_site_now_A": 2.62, "Al_to_that_A": 2.62, "over_the_lowest_form_eV": {"r²SCAN": 0.07}}], "lowest_form_over_the_lowest_state_of_Al_here_eV": {"r²SCAN": 1.77, "PBEsol": 2.0, "RPBE": 1.66}, "main_hops": [{"hop": 1, "between_forms": ["B", "B"], "atoms_that_move_A": [["Al", 2.56]], "Al_at_the_top": {"neighbours_A": {"Rh": [2.4, 2.4, 2.4, 2.4]}, "next_atom_beyond_those_A": 2.94, "Voronoi_volume_A3": 16.8, "Bader_charge_e": 2.07}, "top_over_its_two_ends_eV": {"r²SCAN": [0.75, 0.75]}, "top_over_the_lowest_form_eV": {"r²SCAN": 0.82}}, {"hop": 2, "between_forms": ["B", "B"], "atoms_that_move_A": [["Rh", 2.62]], "Rh_at_the_top": {"neighbours_A": {"Al": [2.39], "Rh": [2.44, 2.48, 2.57, 2.79, 2.8, 3.04, 3.04]}, "next_atom_beyond_those_A": 3.39, "Voronoi_volume_A3": 17.2, "Bader_charge_e": -0.33}, "top_over_its_two_ends_eV": {"r²SCAN": [1.63, 1.63]}, "top_over_the_lowest_form_eV": {"r²SCAN": 1.7}}], "lowest_route_in_any_direction": {"hops_in_a_repeat": 4, "repeat_A": 2.69, "highest_hop": 2, "migration_barrier_eV": {"r²SCAN": 1.7, "PBEsol": 1.81, "RPBE": 1.55}}}, {"defect": "Al as an interstitial, or on a site beside an interstitial Rh atom", "not_calculated": "The learned potential put this defect's forms, and any routes that it found, over 1 eV above another's."}], "at_the_boundary": [{"defect": "Al on a site", "searched": {"PET-MAD": {"starts": 26, "forms": 10}, "r²SCAN": {"forms": 8}}, "forms": [{"form": "A", "Al": {"height_A": 1.1, "neighbours_A": {"Rh": [2.53, 2.54, 2.58, 2.64, 2.64, 2.69, 2.69, 2.79, 2.79, 2.89, 2.89, 2.93]}, "next_atom_beyond_those_A": 3.58, "Voronoi_volume_A3": 14.0, "from_the_nearest_Rh_site_A": 0.06, "Bader_charge_e": 2.07}, "over_the_lowest_form_eV": {"r²SCAN": 0.0}}, {"form": "B", "Al": {"height_A": 0.09, "neighbours_A": {"Rh": [2.53, 2.53, 2.58, 2.58, 2.67, 2.67, 2.73, 2.73, 2.82, 2.82, 2.86, 2.86]}, "next_atom_beyond_those_A": 3.61, "Voronoi_volume_A3": 13.8, "from_the_nearest_Rh_site_A": 0.03, "Bader_charge_e": 2.08}, "over_the_lowest_form_eV": {"r²SCAN": 0.01}}, {"form": "C", "Al": {"height_A": 0.63, "neighbours_A": {"Rh": [2.54, 2.54, 2.59, 2.59, 2.59, 2.6, 2.68, 2.68, 2.73, 2.73, 2.96]}, "next_atom_beyond_those_A": 3.62, "Voronoi_volume_A3": 13.7, "from_the_nearest_Rh_site_A": 0.03, "Bader_charge_e": 2.12}, "over_the_lowest_form_eV": {"r²SCAN": 0.04}}], "lowest_form_over_the_lowest_state_of_Al_here_eV": {"r²SCAN": 0.0, "PBEsol": 0.0, "RPBE": 0.0}}, {"defect": "Al in place of Rh, with one Rh vacancy", "searched": {"PET-MAD": {"starts": 242, "forms": 219, "paths": 431}, "r²SCAN": {"forms": 18, "paths": 11, "further_tops_looked_at": 13}}, "forms": [{"form": "A", "Al": {"height_A": 1.09, "neighbours_A": {"Rh": [2.56, 2.56, 2.57, 2.63, 2.63, 2.69, 2.69, 2.84, 2.84, 2.86, 2.86, 2.87]}, "next_atom_beyond_those_A": 3.68, "Voronoi_volume_A3": 14.0, "from_the_nearest_Rh_site_A": 0.05, "Bader_charge_e": 2.08}, "emptiest_Rh_site_before_it_was_emptied": {"height_A": 3.2, "neighbours_A": {"Rh": [2.57, 2.62, 2.62, 2.62, 2.63, 2.63, 2.64, 2.64, 2.69, 2.69, 2.69]}, "next_atom_beyond_those_A": 3.63, "Voronoi_volume_A3": 13.6}, "nearest_atom_to_that_site_now_A": 2.42, "Al_to_that_A": 5.14, "over_the_lowest_form_eV": {"r²SCAN": 0.0}}, {"form": "B", "Al": {"height_A": 0.68, "neighbours_A": {"Rh": [2.48, 2.54, 2.54, 2.54, 2.56, 2.6, 2.64, 2.65, 2.71, 3.04]}, "next_atom_beyond_those_A": 3.59, "Voronoi_volume_A3": 14.2, "from_the_nearest_Rh_site_A": 0.03, "Bader_charge_e": 2.11}, "emptiest_Rh_site_before_it_was_emptied": {"height_A": 0.66, "neighbours_A": {"Rh": [2.57, 2.58, 2.58, 2.6, 2.63, 2.63, 2.69, 2.69, 2.71, 2.71, 3.01]}, "next_atom_beyond_those_A": 3.61, "Voronoi_volume_A3": 13.9}, "nearest_atom_to_that_site_now_A": 2.42, "Al_to_that_A": 2.7, "over_the_lowest_form_eV": {"r²SCAN": 0.03}}, {"form": "C", "Al": {"height_A": 1.11, "neighbours_A": {"Rh": [2.53, 2.53, 2.57, 2.62, 2.62, 2.69, 2.76, 2.78, 2.79, 2.88, 2.89, 2.94]}, "next_atom_beyond_those_A": 3.58, "Voronoi_volume_A3": 14.0, "from_the_nearest_Rh_site_A": 0.06, "Bader_charge_e": 2.06}, "emptiest_Rh_site_before_it_was_emptied": {"height_A": 0.66, "neighbours_A": {"Rh": [2.57, 2.58, 2.58, 2.6, 2.63, 2.63, 2.69, 2.69, 2.71, 2.71, 3.01]}, "next_atom_beyond_those_A": 3.61, "Voronoi_volume_A3": 13.9}, "nearest_atom_to_that_site_now_A": 2.48, "Al_to_that_A": 4.6, "over_the_lowest_form_eV": {"r²SCAN": 0.06}}, {"form": "D", "Al": {"height_A": 1.02, "neighbours_A": {"Rh": [2.48, 2.55, 2.66, 2.66, 2.73, 2.74, 2.75, 2.78, 2.86, 2.87, 2.96]}, "next_atom_beyond_those_A": 3.38, "Voronoi_volume_A3": 15.4, "from_the_nearest_Rh_site_A": 0.16, "Bader_charge_e": 1.99}, "emptiest_Rh_site_before_it_was_emptied": {"height_A": 0.66, "neighbours_A": {"Rh": [2.57, 2.58, 2.58, 2.6, 2.63, 2.63, 2.69, 2.69, 2.71, 2.71, 3.01]}, "next_atom_beyond_those_A": 3.61, "Voronoi_volume_A3": 13.9}, "nearest_atom_to_that_site_now_A": 2.43, "Al_to_that_A": 2.43, "over_the_lowest_form_eV": {"r²SCAN": 0.09}}, {"form": "E", "Al": {"height_A": 1.13, "neighbours_A": {"Rh": [2.45, 2.53, 2.54, 2.59, 2.62, 2.7, 2.77, 2.8, 2.91, 2.91, 2.95]}, "next_atom_beyond_those_A": 3.55, "Voronoi_volume_A3": 14.7, "from_the_nearest_Rh_site_A": 0.07, "Bader_charge_e": 2.05}, "emptiest_Rh_site_before_it_was_emptied": {"height_A": 1.08, "neighbours_A": {"Rh": [2.57, 2.58, 2.58, 2.67, 2.67, 2.69, 2.69, 2.83, 2.83, 2.83, 2.83, 2.9]}, "next_atom_beyond_those_A": 3.63, "Voronoi_volume_A3": 14.1}, "nearest_atom_to_that_site_now_A": 2.37, "Al_to_that_A": 2.68, "over_the_lowest_form_eV": {"r²SCAN": 0.2}}, {"form": "F", "Al": {"height_A": 0.09, "neighbours_A": {"Rh": [2.51, 2.52, 2.57, 2.58, 2.63, 2.66, 2.72, 2.74, 2.83, 2.83, 2.89]}, "next_atom_beyond_those_A": 3.5, "Voronoi_volume_A3": 14.4, "from_the_nearest_Rh_site_A": 0.03, "Bader_charge_e": 2.06}, "emptiest_Rh_site_before_it_was_emptied": {"height_A": 1.08, "neighbours_A": {"Rh": [2.57, 2.58, 2.58, 2.67, 2.67, 2.69, 2.69, 2.83, 2.83, 2.83, 2.83, 2.9]}, "next_atom_beyond_those_A": 3.63, "Voronoi_volume_A3": 14.1}, "nearest_atom_to_that_site_now_A": 2.42, "Al_to_that_A": 2.84, "over_the_lowest_form_eV": {"r²SCAN": 0.23}}, {"form": "G", "Al": {"height_A": 1.11, "neighbours_A": {"Rh": [2.51, 2.53, 2.55, 2.63, 2.63, 2.69, 2.72, 2.79, 2.8, 2.88, 2.9]}, "next_atom_beyond_those_A": 3.57, "Voronoi_volume_A3": 14.6, "from_the_nearest_Rh_site_A": 0.06, "Bader_charge_e": 2.04}, "emptiest_Rh_site_before_it_was_emptied": {"height_A": 0.06, "neighbours_A": {"Rh": [2.59, 2.59, 2.63, 2.63, 2.67, 2.67, 2.69, 2.69, 2.83, 2.83, 2.85, 2.85]}, "next_atom_beyond_those_A": 3.61, "Voronoi_volume_A3": 14.0}, "nearest_atom_to_that_site_now_A": 2.48, "Al_to_that_A": 2.88, "over_the_lowest_form_eV": {"r²SCAN": 0.23}}, {"form": "H", "Al": {"height_A": 0.5, "neighbours_A": {"Rh": [2.47, 2.56, 2.56, 2.65, 2.66, 2.68, 2.7, 2.71, 2.82, 2.92]}, "next_atom_beyond_those_A": 3.49, "Voronoi_volume_A3": 15.5, "from_the_nearest_Rh_site_A": 0.21, "Bader_charge_e": 2.04}, "emptiest_Rh_site_before_it_was_emptied": {"height_A": 1.08, "neighbours_A": {"Rh": [2.57, 2.58, 2.58, 2.67, 2.67, 2.69, 2.69, 2.83, 2.83, 2.83, 2.83, 2.9]}, "next_atom_beyond_those_A": 3.63, "Voronoi_volume_A3": 14.1}, "nearest_atom_to_that_site_now_A": 2.37, "Al_to_that_A": 2.37, "over_the_lowest_form_eV": {"r²SCAN": 0.23}}], "lowest_form_over_the_lowest_state_of_Al_here_eV": {"r²SCAN": 1.25, "PBEsol": 1.43, "RPBE": 1.18}, "main_hops": [{"hop": 1, "between_forms": ["E", "E"], "atoms_that_move_A": [["Al", 2.67]], "Al_at_the_top": {"height_A": 1.03, "neighbours_A": {"Rh": [2.32, 2.4, 2.45, 2.6, 2.6, 2.77, 3.05, 3.05]}, "next_atom_beyond_those_A": 3.46, "Voronoi_volume_A3": 16.9, "Bader_charge_e": 2.07}, "top_over_its_two_ends_eV": {"r²SCAN": [0.6, 0.6]}, "top_over_the_lowest_form_eV": {"r²SCAN": 0.8}}, {"hop": 2, "between_forms": ["G", "F"], "atoms_that_move_A": [["Al", 2.9]], "Al_at_the_top": {"height_A": 0.53, "neighbours_A": {"Rh": [2.36, 2.4, 2.42, 2.54, 2.6, 2.81, 2.87, 2.9]}, "next_atom_beyond_those_A": 3.18, "Voronoi_volume_A3": 16.4, "Bader_charge_e": 2.09}, "top_over_its_two_ends_eV": {"r²SCAN": [0.61, 0.61]}, "top_over_the_lowest_form_eV": {"r²SCAN": 0.84}}, {"hop": 3, "between_forms": ["D", "D"], "atoms_that_move_A": [["Rh", 2.67]], "Rh_at_the_top": {"height_A": 0.87, "neighbours_A": {"Al": [2.44], "Rh": [2.45, 2.5, 2.57, 2.63, 2.77, 2.84]}, "next_atom_beyond_those_A": 3.14, "Voronoi_volume_A3": 16.5, "Bader_charge_e": -0.33}, "top_over_its_two_ends_eV": {"r²SCAN": [1.0, 1.0]}, "top_over_the_lowest_form_eV": {"r²SCAN": 1.08}}, {"hop": 4, "between_forms": ["D", "E"], "atoms_that_move_A": [["Rh", 2.27]], "Rh_at_the_top": {"height_A": 0.3, "neighbours_A": {"Al": [2.35], "Rh": [2.56, 2.64, 2.68, 2.78, 2.91, 2.95]}, "next_atom_beyond_those_A": 3.09, "Voronoi_volume_A3": 17.6, "Bader_charge_e": -0.39}, "top_over_its_two_ends_eV": {"r²SCAN": [1.08, 0.97]}, "top_over_the_lowest_form_eV": {"r²SCAN": 1.17}}, {"hop": 5, "between_forms": ["G", "E"], "atoms_that_move_A": [["Rh", 2.9]], "Rh_at_the_top": {"height_A": 0.59, "neighbours_A": {"Rh": [2.43, 2.5, 2.54, 2.69, 2.72, 2.81, 2.84, 3.12], "Al": [2.43]}, "next_atom_beyond_those_A": 3.53, "Voronoi_volume_A3": 16.5, "Bader_charge_e": -0.31}, "top_over_its_two_ends_eV": {"r²SCAN": [0.96, 0.99]}, "top_over_the_lowest_form_eV": {"r²SCAN": 1.19}}, {"hop": 6, "between_forms": ["one that isn't listed", "one that isn't listed"], "atoms_that_move_A": [["Rh", 2.43]], "Rh_at_the_top": {"height_A": 1.31, "neighbours_A": {"Al": [2.4], "Rh": [2.4, 2.47]}, "next_atom_beyond_those_A": 2.77, "Voronoi_volume_A3": 17.1, "Bader_charge_e": -0.32}, "top_over_the_lowest_form_eV": {"r²SCAN": 1.22}}, {"hop": 7, "between_forms": ["B", "H"], "atoms_that_move_A": [["Rh", 2.32]], "Rh_at_the_top": {"height_A": 0.32, "neighbours_A": {"Al": [2.41], "Rh": [2.46, 2.58, 2.58, 2.72, 2.92, 3.03]}, "next_atom_beyond_those_A": 3.27, "Voronoi_volume_A3": 17.4, "Bader_charge_e": -0.33}, "top_over_its_two_ends_eV": {"r²SCAN": [1.23, 1.04]}, "top_over_the_lowest_form_eV": {"r²SCAN": 1.27}}], "lowest_route_along_[1-10]": {"hops_in_a_repeat": 4, "repeat_A": {"[1-10]": 2.69, "[22-1]": 0.0}, "highest_hop": 4, "migration_barrier_eV": {"r²SCAN": 1.17, "PBEsol": 1.25, "RPBE": 1.06}}, "lowest_route_along_[22-1]": {"hops_in_a_repeat": 20, "repeat_A": {"[1-10]": 2.69, "[22-1]": 11.4}, "highest_hop": 7, "migration_barrier_eV": {"r²SCAN": 1.27, "PBEsol": 1.37, "RPBE": 1.15}}}, {"defect": "Al as an interstitial, or on a site beside an interstitial Rh atom", "searched": {"PET-MAD": {"starts": 164, "forms": 41, "paths": 281}, "r²SCAN": {"forms": 8, "paths": 6, "further_tops_looked_at": 7}}, "forms": [{"form": "A", "Al": {"height_A": 0.37, "neighbours_A": {"Rh": [2.23, 2.31, 2.32, 2.53, 2.53, 2.58, 2.58, 2.58]}, "next_atom_beyond_those_A": 2.96, "Voronoi_volume_A3": 12.0, "from_the_nearest_Rh_site_A": 1.23, "Bader_charge_e": 2.17}, "host_atoms_well_off_their_sites": 1, "over_the_lowest_form_eV": {"r²SCAN": 0.0}}, {"form": "B", "Al": {"height_A": 1.37, "neighbours_A": {"Rh": [2.34, 2.37, 2.48, 2.52, 2.53, 2.6, 2.62, 2.66]}, "next_atom_beyond_those_A": 3.03, "Voronoi_volume_A3": 13.2, "from_the_nearest_Rh_site_A": 0.76, "Bader_charge_e": 2.14}, "Rh_atom_farthest_off_a_site": {"height_A": 0.54, "neighbours_A": {"Al": [2.34], "Rh": [2.35, 2.39, 2.49, 2.59, 2.62, 2.62, 2.75, 2.86, 2.9]}, "next_atom_beyond_those_A": 3.17, "Voronoi_volume_A3": 12.7, "from_the_nearest_Rh_site_A": 1.34}, "Al_to_that_A": 2.34, "host_atoms_well_off_their_sites": 2, "over_the_lowest_form_eV": {"r²SCAN": 0.0}}, {"form": "C", "Al": {"height_A": 0.57, "neighbours_A": {"Rh": [2.3, 2.36, 2.39, 2.45, 2.53, 2.61, 2.61]}, "next_atom_beyond_those_A": 2.9, "Voronoi_volume_A3": 13.0, "from_the_nearest_Rh_site_A": 1.03, "Bader_charge_e": 2.16}, "Rh_atom_farthest_off_a_site": {"height_A": 1.46, "neighbours_A": {"Al": [2.3], "Rh": [2.35, 2.35, 2.54, 2.63, 2.7, 2.74, 2.82]}, "next_atom_beyond_those_A": 2.93, "Voronoi_volume_A3": 13.3, "from_the_nearest_Rh_site_A": 1.34}, "Al_to_that_A": 2.3, "host_atoms_well_off_their_sites": 1, "over_the_lowest_form_eV": {"r²SCAN": 0.04}}, {"form": "D", "Al": {"height_A": 2.66, "neighbours_A": {"Rh": [2.31, 2.43, 2.45, 2.52, 2.6, 2.7, 2.86, 2.9, 2.92]}, "next_atom_beyond_those_A": 3.2, "Voronoi_volume_A3": 14.1, "from_the_nearest_Rh_site_A": 0.57, "Bader_charge_e": 2.08}, "Rh_atom_farthest_off_a_site": {"height_A": 1.01, "neighbours_A": {"Al": [2.31], "Rh": [2.34, 2.36, 2.48, 2.56, 2.68, 2.73, 2.86, 2.9]}, "next_atom_beyond_those_A": 3.15, "Voronoi_volume_A3": 13.1, "from_the_nearest_Rh_site_A": 1.35}, "Al_to_that_A": 2.31, "host_atoms_well_off_their_sites": 2, "over_the_lowest_form_eV": {"r²SCAN": 0.05}}, {"form": "E", "Al": {"height_A": 0.87, "neighbours_A": {"Rh": [2.23, 2.3, 2.3, 2.44, 2.44, 2.65, 2.76, 2.76]}, "next_atom_beyond_those_A": 2.96, "Voronoi_volume_A3": 12.2, "from_the_nearest_Rh_site_A": 1.19, "Bader_charge_e": 2.13}, "host_atoms_well_off_their_sites": 1, "over_the_lowest_form_eV": {"r²SCAN": 0.05}}, {"form": "F", "Al": {"height_A": 0.03, "neighbours_A": {"Rh": [2.52, 2.56, 2.57, 2.61, 2.65, 2.65, 2.73, 2.86, 3.0, 3.04, 3.1, 3.12]}, "next_atom_beyond_those_A": 3.19, "Voronoi_volume_A3": 14.8, "from_the_nearest_Rh_site_A": 0.08, "Bader_charge_e": 2.03}, "Rh_atom_farthest_off_a_site": {"height_A": 1.02, "neighbours_A": {"Rh": [2.35, 2.36, 2.36, 2.5, 2.53, 2.69, 2.77, 2.81]}, "next_atom_beyond_those_A": 2.98, "Voronoi_volume_A3": 13.3, "from_the_nearest_Rh_site_A": 1.38}, "Al_to_that_A": 3.1, "host_atoms_well_off_their_sites": 2, "over_the_lowest_form_eV": {"r²SCAN": 0.37}}], "lowest_form_over_the_lowest_state_of_Al_here_eV": {"r²SCAN": 2.58, "PBEsol": 2.9, "RPBE": 2.41}, "main_hops": [{"hop": 1, "between_forms": ["C", "A"], "atoms_that_move_A": [["Al", 0.92], ["Rh", 0.83]], "Al_at_the_top": {"height_A": 0.57, "neighbours_A": {"Rh": [2.3, 2.36, 2.39, 2.45, 2.53, 2.61, 2.61]}, "next_atom_beyond_those_A": 2.9, "Voronoi_volume_A3": 13.0, "Bader_charge_e": 2.16}, "top": "Its higher end, as no barrier was found between the two.", "top_over_its_two_ends_eV": {"r²SCAN": [0.0, 0.04]}, "top_over_the_lowest_form_eV": {"r²SCAN": 0.04}}, {"hop": 2, "between_forms": ["A", "C"], "atoms_that_move_A": [["Al", 1.89], ["Rh", 0.85]], "Al_at_the_top": {"height_A": 0.5, "neighbours_A": {"Rh": [2.26, 2.28, 2.4, 2.43, 2.5, 2.59, 2.67, 2.76, 2.83]}, "next_atom_beyond_those_A": 2.96, "Voronoi_volume_A3": 12.5, "Bader_charge_e": 2.17}, "top_over_its_two_ends_eV": {"r²SCAN": [0.14, 0.09]}, "top_over_the_lowest_form_eV": {"r²SCAN": 0.14}}, {"hop": 3, "between_forms": ["E", "F"], "atoms_that_move_A": [["Rh", 2.72], ["Rh", 1.47], ["Al", 1.26]], "Al_at_the_top": {"height_A": 0.24, "neighbours_A": {"Rh": [2.55, 2.59, 2.6, 2.62, 2.69, 2.69, 2.72, 2.8, 2.81, 2.82, 2.83, 2.96, 3.3]}, "next_atom_beyond_those_A": 3.76, "Voronoi_volume_A3": 14.2, "Bader_charge_e": 2.03}, "top_over_its_two_ends_eV": {"r²SCAN": [0.88, 0.57]}, "top_over_the_lowest_form_eV": {"r²SCAN": 0.94}}], "lowest_route_along_[1-10]": {"hops_in_a_repeat": 2, "repeat_A": {"[1-10]": 2.69, "[22-1]": 0.0}, "highest_hop": 2, "migration_barrier_eV": {"r²SCAN": 0.14, "PBEsol": 0.19, "RPBE": 0.14}}, "lowest_route_along_[22-1]": {"hops_in_a_repeat": 12, "repeat_A": {"[1-10]": 2.69, "[22-1]": 11.4}, "highest_hop": 3, "migration_barrier_eV": {"r²SCAN": 0.94, "PBEsol": 1.07, "RPBE": 0.9}}}], "result": {"in the perfect crystal": {"carried_in_r²SCAN_by": "Al in place of Rh, with one Rh vacancy", "activation_energy_eV": {"r²SCAN": 3.47, "PBEsol": 3.81, "RPBE": 3.21}}, "along [1-10]": {"carried_in_r²SCAN_by": "Al in place of Rh, with one Rh vacancy", "activation_energy_eV": {"r²SCAN": 2.42, "PBEsol": 2.69, "RPBE": 2.24}}, "along [22-1]": {"carried_in_r²SCAN_by": "Al in place of Rh, with one Rh vacancy", "activation_energy_eV": {"r²SCAN": 2.52, "PBEsol": 2.8, "RPBE": 2.33}}, "segregation_energy_eV_negative_if_bound": {"r²SCAN": -0.18, "PBEsol": -0.19, "RPBE": -0.16}, "easiest_top_over_the_lowest_state_in_the_perfect_crystal_eV": {"r²SCAN": 2.24, "PBEsol": 2.49, "RPBE": 2.09}, "easiest_direction_less_the_perfect_crystal_eV": {"r²SCAN": -1.05, "PBEsol": -1.13, "RPBE": -0.96}, "agreement": "The methods agree on the sign. In r²SCAN, PBEsol and RPBE the activation energy is lower along the boundary. They span 0.17 eV, or 15% of the largest.", "with_the_segregation_energy_counted": {"about": "That difference plus the segregation energy is the change in the activation energy of the flux of Al, while it's dilute and in equilibrium with the perfect crystal. A strongly bound one soon fills its sites, and then gains less.", "easiest_direction_less_the_perfect_crystal_eV": {"r²SCAN": -1.22, "PBEsol": -1.32, "RPBE": -1.12}, "agreement": "The methods agree on the sign. In r²SCAN, PBEsol and RPBE that flux has a lower activation energy along the boundary. They span 0.20 eV, or 15% of the largest."}, "log10_rates": {"about": "The common logarithm of (kT/h) exp(−E/kT), per second, with that activation energy as E. The prefactor is assumed, and entropies and correlation are left out, so it may be off by a few powers of ten.", "at_100_C": {"easiest direction": {"r²SCAN": -19.8, "PBEsol": -23.4, "RPBE": -17.4, "spread": 6.0}, "perfect crystal": {"r²SCAN": -34.0, "PBEsol": -38.6, "RPBE": -30.5, "spread": 8.1}}, "at_400_C": {"easiest direction": {"r²SCAN": -5.0, "PBEsol": -7.0, "RPBE": -3.6, "spread": 3.4}, "perfect crystal": {"r²SCAN": -12.8, "PBEsol": -15.4, "RPBE": -10.9, "spread": 4.5}}}}, "structures": {"of": "Al in place of Rh, with one Rh vacancy, at the boundary, relaxed in r²SCAN", "cell_A": [[10.7498, 0.0, 0.0], [5.3749, 11.4019, 0.0], [0.0, 0.0, 24.5042]], "boundary_at_z_A": 12.25, "symbols": "Rh Rh Rh Rh Rh Rh Rh Rh Rh Rh Rh Rh Rh Rh Rh Rh Rh Rh Rh Rh Rh Rh Rh Rh Rh Rh Rh Rh Rh Rh Rh Rh Rh Rh Rh Rh Rh Rh Rh Rh Rh Rh Rh Rh Rh Rh Rh Rh Rh Rh Rh Rh Rh Rh Rh Rh Rh Rh Rh Rh Rh Rh Rh Rh Rh Rh Rh Rh Rh Rh Rh Rh Rh Rh Rh Rh Rh Rh Rh Rh Rh Rh Rh Rh Rh Rh Rh Rh Rh Rh Rh Rh Rh Rh Rh Rh Rh Rh Rh Rh Rh Rh Rh Rh Rh Rh Rh Rh Rh Rh Rh Rh Rh Rh Rh Rh Rh Rh Rh Rh Rh Rh Rh Rh Rh Rh Rh Rh Rh Rh Rh Rh Rh Rh Rh Rh Rh Rh Rh Rh Rh Rh Rh Rh Rh Rh Rh Rh Rh Rh Rh Rh Rh Rh Rh Rh Rh Rh Rh Rh Rh Rh Rh Rh Rh Rh Rh Rh Rh Rh Rh Rh Rh Rh Rh Rh Rh Rh Rh Rh Rh Rh Rh Rh Rh Rh Rh Rh Rh Rh Rh Rh Rh Rh Rh Rh Rh Rh Rh Rh Rh Rh Rh Rh Rh Rh Rh Rh Rh Rh Rh Rh Rh Rh Al", "lowest_form_A": [[0.67, 2.84, 0.06], [0.67, 10.68, 0.66], [0.67, 6.33, 1.08], [2.02, 1.38, 1.73], [0.67, 7.08, 22.78], [2.02, 0.63, 23.42], [2.02, 4.98, 23.85], [2.02, 8.54, 24.44], [3.36, 2.84, 0.06], [3.36, 10.68, 0.66], [3.36, 6.33, 1.08], [4.7, 1.38, 1.73], [3.36, 7.08, 22.78], [4.7, 0.63, 23.42], [4.7, 4.98, 23.85], [4.7, 8.54, 24.44], [6.05, 2.84, 0.06], [6.05, 10.68, 0.66], [6.05, 6.33, 1.08], [7.39, 1.38, 1.73], [6.05, 7.08, 22.78], [7.39, 0.63, 23.42], [7.39, 4.98, 23.85], [7.39, 8.54, 24.44], [8.73, 2.84, 0.06], [8.73, 10.68, 0.66], [8.73, 6.33, 1.08], [10.08, 1.38, 1.73], [8.73, 7.08, 22.78], [10.08, 0.63, 23.42], [10.08, 4.98, 23.85], [10.08, 8.54, 24.44], [2.01, 4.12, 2.22], [0.67, 8.62, 2.24], [0.67, 11.06, 3.2], [2.01, 6.61, 3.38], [0.67, 2.26, 3.85], [2.01, 9.16, 4.45], [0.67, 4.72, 4.67], [2.02, 0.36, 5.34], [0.67, 7.22, 5.65], [2.01, 2.84, 6.13], [0.67, 9.86, 6.65], [1.99, 5.32, 6.96], [0.67, 0.98, 7.63], [1.99, 7.89, 7.84], [0.67, 3.48, 8.41], [2.01, 10.47, 8.91], [0.67, 8.42, 10.02], [2.02, 1.57, 10.04], [2.0, 4.35, 10.48], [0.67, 6.37, 11.45], [0.67, 2.87, 12.17], [2.01, 8.51, 12.33], [2.02, 0.73, 12.88], [2.0, 5.12, 13.32], [0.67, 10.03, 13.94], [0.67, 7.3, 14.48], [2.02, 2.8, 14.47], [2.02, 0.35, 15.43], [0.67, 4.8, 15.62], [2.02, 9.15, 16.08], [0.67, 2.24, 16.68], [2.02, 6.68, 16.9], [0.67, 11.03, 17.56], [2.02, 4.18, 17.87], [0.67, 8.56, 18.37], [2.02, 1.53, 18.87], [0.67, 6.08, 19.17], [2.02, 10.43, 19.84], [0.67, 3.47, 20.06], [2.01, 7.97, 20.66], [0.67, 0.92, 21.12], [2.02, 5.36, 21.3], [2.02, 2.92, 22.26], [0.67, 9.82, 22.27], [4.7, 4.12, 2.25], [3.36, 8.62, 2.24], [3.36, 11.06, 3.2], [4.7, 6.62, 3.38], [3.36, 2.25, 3.85], [4.7, 9.16, 4.46], [3.36, 4.72, 4.65], [4.71, 0.37, 5.34], [3.35, 7.21, 5.63], [4.7, 2.84, 6.13], [3.35, 9.86, 6.63], [4.7, 5.32, 6.92], [3.36, 0.97, 7.62], [4.7, 7.93, 7.8], [3.34, 3.44, 8.39], [4.69, 10.47, 8.89], [3.36, 6.03, 9.03], [3.34, 8.45, 10.0], [4.7, 1.58, 10.03], [4.7, 4.31, 10.51], [3.36, 10.71, 11.19], [3.35, 6.39, 11.56], [3.35, 2.87, 12.17], [4.7, 8.53, 12.32], [4.7, 0.71, 12.85], [4.7, 5.08, 13.33], [3.36, 10.04, 13.95], [3.36, 7.29, 14.51], [4.7, 2.79, 14.48], [4.71, 0.35, 15.42], [3.36, 4.79, 15.62], [4.7, 9.15, 16.08], [3.36, 2.24, 16.68], [4.7, 6.68, 16.89], [3.36, 11.03, 17.56], [4.7, 4.18, 17.87], [3.36, 8.56, 18.37], [4.7, 1.53, 18.87], [3.36, 6.08, 19.17], [4.7, 10.43, 19.84], [3.36, 3.47, 20.06], [4.7, 7.97, 20.66], [3.36, 0.92, 21.12], [4.7, 5.36, 21.3], [4.7, 2.92, 22.26], [3.36, 9.83, 22.27], [7.39, 4.12, 2.25], [6.05, 8.62, 2.25], [6.05, 11.06, 3.2], [7.39, 6.62, 3.38], [6.05, 2.26, 3.85], [7.39, 9.16, 4.46], [6.05, 4.72, 4.65], [7.39, 0.37, 5.34], [6.05, 7.22, 5.63], [7.39, 2.84, 6.13], [6.05, 9.89, 6.64], [7.39, 5.32, 6.92], [6.05, 0.96, 7.62], [7.39, 7.93, 7.8], [6.05, 3.42, 8.4], [7.4, 10.47, 8.89], [6.05, 6.03, 9.05], [6.05, 8.47, 10.01], [7.39, 1.58, 10.03], [7.39, 4.31, 10.51], [6.05, 10.76, 11.17], [6.05, 6.4, 11.59], [6.05, 2.86, 12.18], [7.39, 8.53, 12.32], [7.39, 0.71, 12.85], [7.4, 5.08, 13.32], [6.05, 10.04, 13.95], [6.05, 7.29, 14.47], [7.39, 2.79, 14.48], [7.38, 0.35, 15.42], [6.05, 4.79, 15.62], [7.39, 9.15, 16.08], [6.05, 2.24, 16.68], [7.39, 6.68, 16.89], [6.05, 11.03, 17.56], [7.39, 4.18, 17.87], [6.05, 8.56, 18.37], [7.39, 1.53, 18.87], [6.05, 6.09, 19.17], [7.39, 10.43, 19.84], [6.05, 3.47, 20.05], [7.39, 7.97, 20.66], [6.05, 0.92, 21.12], [7.39, 5.36, 21.3], [7.39, 2.92, 22.26], [6.05, 9.82, 22.27], [10.08, 4.12, 2.22], [8.73, 8.62, 2.24], [8.73, 11.06, 3.2], [10.08, 6.61, 3.38], [8.74, 2.25, 3.85], [10.08, 9.15, 4.45], [8.74, 4.72, 4.65], [10.07, 0.36, 5.34], [8.74, 7.21, 5.63], [10.08, 2.85, 6.13], [8.74, 9.86, 6.63], [10.11, 5.32, 6.96], [8.73, 0.97, 7.62], [10.1, 7.89, 7.84], [8.75, 3.44, 8.39], [10.09, 10.47, 8.91], [8.73, 6.03, 9.03], [8.75, 8.45, 10.0], [10.07, 1.57, 10.04], [10.09, 4.35, 10.48], [8.74, 10.71, 11.19], [8.74, 6.39, 11.56], [8.74, 2.87, 12.17], [10.09, 8.51, 12.33], [10.07, 0.73, 12.88], [10.1, 5.12, 13.32], [8.73, 10.04, 13.95], [8.73, 7.29, 14.51], [10.08, 2.8, 14.47], [10.08, 0.35, 15.43], [8.74, 4.79, 15.62], [10.08, 9.15, 16.08], [8.73, 2.24, 16.68], [10.08, 6.68, 16.9], [8.74, 11.03, 17.56], [10.08, 4.18, 17.87], [8.73, 8.56, 18.37], [10.08, 1.53, 18.87], [8.73, 6.08, 19.17], [10.08, 10.43, 19.84], [8.73, 3.47, 20.06], [10.08, 7.97, 20.66], [8.73, 0.92, 21.12], [10.08, 5.36, 21.3], [10.08, 2.92, 22.26], [8.73, 9.82, 22.27], [0.67, 10.73, 11.16]], "top_of_the_easiest_route_A": [[0.67, 2.84, 0.06], [0.67, 10.68, 0.66], [0.67, 6.33, 1.08], [2.02, 1.38, 1.73], [0.67, 7.08, 22.78], [2.02, 0.63, 23.42], [2.02, 4.98, 23.85], [2.02, 8.54, 24.44], [3.36, 2.84, 0.06], [3.36, 10.68, 0.66], [3.36, 6.33, 1.08], [4.7, 1.38, 1.73], [3.36, 7.08, 22.78], [4.7, 0.63, 23.42], [4.7, 4.98, 23.85], [4.7, 8.54, 24.44], [6.05, 2.84, 0.06], [6.05, 10.68, 0.66], [6.05, 6.33, 1.08], [7.39, 1.38, 1.73], [6.05, 7.08, 22.78], [7.39, 0.63, 23.42], [7.39, 4.98, 23.85], [7.39, 8.54, 24.44], [8.73, 2.84, 0.06], [8.73, 10.68, 0.66], [8.73, 6.33, 1.08], [10.08, 1.38, 1.73], [8.73, 7.08, 22.78], [10.08, 0.63, 23.42], [10.08, 4.98, 23.85], [10.08, 8.54, 24.44], [2.02, 4.13, 2.23], [0.68, 8.63, 2.24], [0.68, 11.07, 3.2], [2.02, 6.63, 3.38], [0.68, 2.27, 3.85], [2.01, 9.18, 4.46], [0.68, 4.73, 4.66], [2.03, 0.38, 5.34], [0.67, 7.24, 5.64], [2.02, 2.85, 6.13], [0.67, 9.89, 6.66], [2.03, 5.33, 6.92], [0.69, 0.99, 7.62], [2.02, 7.94, 7.82], [0.69, 3.45, 8.42], [2.05, 10.48, 8.87], [0.69, 6.02, 9.07], [0.66, 8.48, 10.03], [2.04, 1.57, 10.02], [2.04, 4.3, 10.56], [0.66, 6.42, 11.61], [0.68, 2.82, 12.18], [2.02, 8.53, 12.33], [1.96, 0.67, 12.95], [2.01, 5.05, 13.32], [0.62, 10.09, 13.91], [0.67, 7.28, 14.46], [2.02, 2.75, 14.47], [2.0, 0.32, 15.45], [0.66, 4.77, 15.61], [1.99, 9.12, 16.06], [0.66, 2.23, 16.68], [2.01, 6.66, 16.88], [0.65, 11.01, 17.56], [2.01, 4.17, 17.87], [0.66, 8.54, 18.36], [2.01, 1.52, 18.87], [0.67, 6.07, 19.17], [2.0, 10.42, 19.83], [0.66, 3.46, 20.06], [2.01, 7.96, 20.65], [0.67, 0.91, 21.12], [2.01, 5.36, 21.3], [2.01, 2.92, 22.26], [0.67, 9.82, 22.28], [4.71, 4.12, 2.23], [3.36, 8.63, 2.25], [3.37, 11.07, 3.2], [4.71, 6.63, 3.38], [3.36, 2.27, 3.85], [4.72, 9.18, 4.46], [3.37, 4.73, 4.65], [4.71, 0.38, 5.34], [3.36, 7.23, 5.63], [4.71, 2.85, 6.13], [3.38, 9.88, 6.62], [4.71, 5.33, 6.92], [3.37, 0.97, 7.62], [4.71, 7.94, 7.82], [3.37, 3.46, 8.4], [4.73, 10.48, 8.88], [3.37, 6.04, 9.06], [3.36, 8.47, 10.02], [4.74, 1.68, 9.91], [4.71, 4.31, 10.54], [3.44, 10.74, 11.17], [3.36, 6.4, 11.59], [3.4, 2.68, 12.15], [4.7, 8.53, 12.33], [4.69, 5.0, 13.29], [3.34, 10.01, 13.97], [3.36, 7.25, 14.48], [4.69, 2.71, 14.45], [4.68, 0.34, 15.38], [3.35, 4.75, 15.6], [4.68, 9.12, 16.09], [3.36, 2.22, 16.68], [4.69, 6.66, 16.88], [3.34, 11.01, 17.57], [4.69, 4.16, 17.87], [3.34, 8.54, 18.37], [4.69, 1.51, 18.87], [3.35, 6.07, 19.17], [4.69, 10.42, 19.85], [3.35, 3.46, 20.06], [4.69, 7.96, 20.65], [3.35, 0.91, 21.13], [4.7, 5.36, 21.3], [4.7, 2.92, 22.26], [3.35, 9.82, 22.27], [7.39, 4.12, 2.22], [6.05, 8.63, 2.25], [6.06, 11.07, 3.2], [7.4, 6.62, 3.38], [6.05, 2.27, 3.85], [7.41, 9.18, 4.46], [6.06, 4.73, 4.65], [7.4, 0.38, 5.34], [6.06, 7.23, 5.63], [7.4, 2.86, 6.13], [6.07, 9.88, 6.64], [7.41, 5.34, 6.93], [6.06, 0.98, 7.62], [7.41, 7.95, 7.83], [6.07, 3.46, 8.4], [7.42, 10.5, 8.93], [6.06, 6.04, 9.06], [6.07, 8.48, 10.02], [7.42, 1.6, 10.01], [7.38, 4.32, 10.56], [6.12, 10.74, 11.19], [6.04, 6.41, 11.6], [6.02, 2.73, 12.16], [7.37, 8.54, 12.32], [7.41, 0.68, 12.87], [7.38, 5.04, 13.32], [6.03, 10.0, 13.98], [6.04, 7.25, 14.48], [7.37, 2.76, 14.47], [7.37, 0.33, 15.42], [6.03, 4.75, 15.61], [7.37, 9.11, 16.11], [6.03, 2.22, 16.68], [7.37, 6.65, 16.89], [6.03, 11.01, 17.57], [7.38, 4.16, 17.87], [6.03, 8.54, 18.38], [7.38, 1.52, 18.87], [6.04, 6.07, 19.17], [7.39, 10.42, 19.83], [6.04, 3.46, 20.06], [7.39, 7.96, 20.65], [6.04, 0.91, 21.12], [7.38, 5.36, 21.3], [7.38, 2.92, 22.26], [6.04, 9.82, 22.27], [10.08, 4.12, 2.22], [8.74, 8.63, 2.24], [8.74, 11.07, 3.2], [10.08, 6.62, 3.38], [8.74, 2.27, 3.85], [10.09, 9.17, 4.45], [8.74, 4.73, 4.66], [10.09, 0.39, 5.34], [8.75, 7.24, 5.64], [10.09, 2.86, 6.13], [8.75, 9.88, 6.65], [10.09, 5.33, 6.94], [8.75, 1.0, 7.62], [10.09, 7.96, 7.84], [8.75, 3.49, 8.4], [10.08, 10.55, 9.03], [8.74, 6.06, 9.09], [8.75, 8.56, 10.07], [10.1, 1.57, 10.03], [10.09, 4.32, 10.54], [9.6, 11.42, 11.96], [8.73, 6.44, 11.61], [8.73, 2.84, 12.18], [10.06, 8.58, 12.32], [10.08, 0.7, 12.91], [10.07, 5.05, 13.32], [8.7, 10.0, 14.0], [8.72, 7.27, 14.48], [10.07, 2.77, 14.48], [10.06, 0.33, 15.45], [8.72, 4.76, 15.61], [10.06, 9.13, 16.07], [8.72, 2.22, 16.68], [10.07, 6.66, 16.9], [8.73, 11.01, 17.56], [10.07, 4.17, 17.87], [8.72, 8.54, 18.37], [10.07, 1.52, 18.87], [8.72, 6.07, 19.17], [10.07, 10.42, 19.85], [8.72, 3.46, 20.06], [10.07, 7.96, 20.65], [8.72, 0.91, 21.12], [10.07, 5.36, 21.3], [10.07, 2.92, 22.26], [8.73, 9.82, 22.28], [0.93, 10.73, 11.12]]}, "run_times": ["search for forms and paths on the learned potential PET-MAD, 20 runs (107 to 217 atoms): 2 to 953 s each on 8 vCPUs (AMD EPYC, Intel Xeon).", "search for forms and paths on the learned potential PET-MAD, 2 runs (215 to 217 atoms): 1,779 to 3,557 s each on 16 vCPUs (Intel Xeon).", "force constants on the learned potential PET-MAD, from which DFT's optimiser starts, 24 runs (215 to 217 atoms): 57 to 215 s each on 8 vCPUs (AMD EPYC, Intel Xeon).", "r²SCAN relaxations of forms, paths and saddles in the DFT code, 28 runs (215 to 217 atoms): 15 to 277 s each on one H100.", "r²SCAN single point, with a search for lower electronic states, in the DFT code, 31 runs (107 to 217 atoms): 33 to 109 s each on one H100.", "PBEsol stresses of the perfect crystal, for its lattice, in the DFT code (1 atoms): 6 s on 16 vCPUs (AMD EPYC).", "PBEsol single point, with a search for lower electronic states, in the DFT code, 11 runs (215 to 217 atoms): 35 to 44 s each on one H100.", "RPBE stresses of the perfect crystal, for its lattice, in the DFT code (1 atoms): 5 s on 16 vCPUs (AMD EPYC).", "RPBE single point, with a search for lower electronic states, in the DFT code, 11 runs (215 to 217 atoms): 39 to 45 s each on one H100.", "r²SCAN single point, with a search for lower electronic states, in the DFT code, 2 runs (108 to 216 atoms): 39 to 89 s each on one H200.", "PBEsol single point, with a search for lower electronic states, in the DFT code (216 atoms): 39 s on one H200.", "RPBE single point, with a search for lower electronic states, in the DFT code (216 atoms): 42 s on one H200.", "r²SCAN relaxations of forms, paths and saddles in the DFT code, 5 runs (107 to 108 atoms): 443 to 1,159 s each on 8 vCPUs (Intel Xeon).", "PBEsol single point, with a search for lower electronic states, in the DFT code, 4 runs (107 to 108 atoms): 139 to 449 s each on 8 vCPUs (AMD EPYC, AMD EPYC 9755, Intel Xeon).", "RPBE single point, with a search for lower electronic states, in the DFT code, 4 runs (107 to 108 atoms): 259 to 622 s each on 8 vCPUs (AMD EPYC, Intel Xeon)."]}